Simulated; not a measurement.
{"formula": "Ga8As7P", "space_group": "F-43m", "property": "point defect", "of": {"defect": "O on As's site", "site": ["As", "4a", 0, 0, 0]}, "method": {"name": "r²SCAN supercell at one k-point, searched from several starting structures in PBEsol, corrected for its size, and set against HSE06's band edges", "program": "VASP 6.6.1, with our DFT code for the band edges and the permittivity, and pydefect 0.10.1 for the correction", "known_error": "Twenty donors' levels were 0.15 eV from measured ones on average, but the seven deeper than 0.1 eV were 0.4 off and the worst 1.4; formation energies were 0.5 eV off for Schottky and Frenkel pairs, nearly all in halides, and a like calculation of neutral oxygen vacancies was 0.8 eV off."}, "notes": ["O₂ is taken as no richer than at 1000 K and 1 bar, and all else is at 0 K.", "Only the nearest neighbours are listed, so longer bonds may be left out.", "The remaining notes are on the crystal's structure and ground state.", "The gap in r²SCAN is typically 20 to 30% too narrow, by our tests."], "caution": "Some of these results are doubtful; see the notes after them.", "structure": {"cell": {"a": 11.278}, "sites": [["Ga", "16e", 0.1251, 0.1251, 0.1251], ["Ga", "16e", 0.6227, 0.6227, 0.6227], ["As", "4a", 0, 0, 0], ["As", "24g", -0.0001, 0.25, 0.25], ["P", "4b", 0.5, 0.5, 0.5]], "relaxed_in": "r²SCAN", "starting_structure": "an ordered model of a disordered alloy, made by putting other elements into a structure from the Materials Project or the Crystallography Open Database and relaxing it with the learned potential PET-OMat"}, "values": {"host_band_gap_eV": 1.49, "stable_charges": [1, 0], "further_charges_may_be_stable": true, "transition_levels": [{"charges": "+1/0", "above_valence_band_eV": 0.82, "below_conduction_band_eV": 0.67}], "formation_energy_with_fermi_level_at_valence_band_top_eV": {"+1": 1.63, "0": 2.45}, "formation_energy_with_fermi_level_in_mid_gap_eV": 2.37, "growth_for_these_energies": {"favours_the_defect": "most", "chemical_potentials_from_elements_at_0_K_eV": {"O": -3.54, "As": -0.91}, "in_equilibrium_with": ["solid GaP from the Materials Project", "solid GaO from our own calculations"]}, "unpaired_electrons": {"+1": 0, "0": 1}, "capture_of_a_carrier": {"charge_before": 0, "captures": "hole", "zero_phonon_line_eV": 0.82, "relaxation_energy_eV": 0.09, "mean_phonon_energy_meV": null, "huang_rhys_factor": null, "classical_barrier_to_nonradiative_capture_eV": null, "emission_peak_if_radiative_eV": 0.73, "emission_width_at_300_K_eV": 0.16}}, "ground_state": {"method": "r²SCAN", "program": "our DFT code", "energy_above_hull_meV_per_atom": 3, "magnetic_order": "none"}, "notes_on_the_results": {"notes": ["Charges from +1 to −1 were calculated, in a supercell of 64 atoms whose images lie 11.3 Å apart. There, at one mean-value k-point, away from Γ, VASP relaxed eight defect structures with PBEsol, and then, with r²SCAN, the best at each charge that the defect held. A relaxation stops, often at its first step in the second functional, once it is predicted to gain under 4 meV more in the first or 8 meV in the second, and that gain is counted. One that runs out of steps may have up to 50 meV left. The size correction (after Kumagai and Oba) uses a static permittivity of 13.2. Of two sites it is on the one that is lowest at a charge of +1, by 0.10 eV in PBEsol. Its other charges were started only there, and on another site its levels may differ.", "Aligned by the mean electrostatic potential, HSE06's valence-band top lies 0.17 eV below r²SCAN's, and its conduction-band bottom 0.24 eV above r²SCAN's, whose gap is 1.08 eV with the supercell's settings. Unless it is said below, a deep level stays put while those edges move, so its depth changes by that edge's shift.", "It isn't clear whether one of its orbitals shifts with a band edge from r²SCAN to HSE06, which leaves its acceptor level (between 1.11 and 1.49 eV above the valence-band top) unsettled.", "At a charge of +1, it has 4 Ga at 2.15 to 2.21 Å, where As had 4 Ga at 2.44 Å. At a charge of 0, with one unpaired electron and 40% of the atoms' spin on three Ga and one O, it has 4 Ga at 2.11 to 2.23 Å, where As had 4 Ga at 2.44 Å. At a charge of −1, it has 4 Ga at 2.08 to 2.14 Å, where As had 4 Ga at 2.44 Å.", "These energies put the crystal 3 meV per atom above its competing phases of other formulas, which is within the functional's error, so it is taken as level with them, which narrows the chemical potentials' range or fixes them.", "At a charge of 0 the defect can capture a hole from the valence-band top, which frees 0.82 eV. The atoms then move, by 1.3 amu^½ Å in mass-weighted distance, and give 0.09 eV to phonons, so the emission peaks at 0.73 eV. They relax too little within the cell for the phonons' energy to be told from noise, but by a classical estimate the band is 0.16 eV wide at half its height at 300 K. As it came, that energy is 28 meV, for a Huang–Rhys factor of 3.1, which is only for information. The two states' parabolas cross 1.5 eV up, which is the classical barrier to capture without light. Any error in HSE06's gap passes into these energies. With so little relaxation the barrier can't be told from noise either. In our tests in GaN, this method's emission peaks were 0.15 to 0.9 eV too low.", "The energy at a charge of −1 turns on whether one of its orbitals shifts with a band edge from r²SCAN to HSE06, so neither that nor its levels are settled. Whether a charge more negative than 0 is stable isn't known, since that turns on an energy that this method can't give.", "These numbers aren't settled, and are only for information. With the Fermi level at the valence-band top, the formation energy came out at 3.56 eV at a charge of −1. Counted from the valence-band top, the runs put the level (0/−1) at 1.11 eV."]}, "run_times": {"this_property": ["Our DFT code, r²SCAN single point (16 atoms, 3×3×3 k-mesh): 8 s on 4 vCPUs (AMD EPYC).", "Our DFT code, HSE06 single point (16 atoms, 4×4×4 k-mesh): 50 s on 16 vCPUs (AMD EPYC).", "Our DFT code, r²SCAN single point with band energies (16 atoms, 4×4×4 k-mesh, bands at 4 k-points): 12 s on 4 vCPUs (AMD EPYC).", "Our DFT code, r²SCAN DFPT Γ-point phonons, permittivity and Born charges with their ground state (16 atoms, 4×4×4 k-mesh, 7×7×7 k-mesh for the density and further k-points of its own for the field's response): 97 s on 16 vCPUs (AMD EPYC).", "pydefect, finite-size charge corrections, 10 runs: 2 to 3 s each on 4 vCPUs, summing to 22 s.", "Its runs, timed or not, include those on the perfect crystal, and any on an element, but not those behind its hull of competing phases."]}}